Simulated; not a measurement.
{"formula": "Tl2MnCl6", "space_group": "Fm-3m", "property": "relaxed structure and formation energy", "method": {"name": "r²SCAN+U+rVV10 (U = 1.7 eV on Mn)", "program": "our DFT code", "known_error": "On oxides and halides with a U in our tests, it missed measured formation enthalpies by 0.03 eV per atom and volumes by 2% on average. Its competing phases and elements may have used any of our builds. Put on one zero, their energies agreed within 0.13 meV per atom in nine of ten, but about one magnetic run in fifty ended in another state."}, "notes": ["A learned potential took the relaxation's first steps, and DFT finished it. No distortion of lower symmetry was looked for, except any that an order of spins or orbitals brings, so the crystal may be unstable against one.", "The values with spin–orbit coupling rest on a further run, with no atom moved and the spins started along c. All the others leave it out. In our tests on six compounds, our DFT code and VASP differed by 0.01 eV per atom on average in the coupling's effect on the formation energy.", "The hull is built from a list of measured and predicted phases of these elements, in the same method. Most of those were relaxed by a learned potential and then loosely by DFT, which in a few left the potential's cell as it was.", "The energies of the metals with a U, and of O₂, F₂ and Cl₂, each have a shift that is fitted to measured formation enthalpies.", "The formation energy is relative to hcp Tl, Mn's fitted energy and Cl₂'s fitted energy.", "Our list of phases has no other structure of this formula, so none was compared.", "Its gap is called direct or indirect in the zone of the magnetic cell, which is twice as large as the crystal's primitive cell and folds its bands.", "In our tests on five chlorides and bromides, the gap in r²SCAN with a U was up to 1.5 eV too narrow.", "r²SCAN+U+rVV10 can choose the wrong magnetic order, or give one to a crystal that really has none."], "values": {"formation_energy_eV_per_atom": -1.156, "energy_above_hull_meV_per_atom": 46, "band_gap_eV": 0.85, "gap_is_direct": true, "least_direct_gap_eV": 0.85, "density_g_per_cm3": 5.04, "volume_Å3_per_atom": 24.79, "magnetic_order": "antiferromagnetic", "kind_of_order_is_decided_in_this_method": true, "net_moment_μB_per_formula_unit": 0.0, "formation_energy_with_spin_orbit_eV_per_atom": -1.113, "band_gap_with_spin_orbit_eV": 0.84, "dimensions_of_bonding": 3, "is_polar": false, "nearest_neighbours_Å": {"Mn–Cl": 2.29, "Tl–Cl": 3.41}, "neighbours": {"Tl": "12 Cl at 3.41 Å [TlCl₁₂ cuboctahedron]", "Mn": "6 Cl at 2.29 Å [MnCl₆ octahedron]", "Cl": "1 Mn at 2.29 Å and 4 Tl at 3.41 Å"}, "lowest_mixture_of_other_formulas": [{"formula": "TlMnCl3", "space_group": "Pnma", "share_of_atoms": 0.556, "formation_energy_eV_per_atom": -1.48, "structure_is_from": "the Materials Project"}, {"formula": "TlCl3", "space_group": "C2/m", "share_of_atoms": 0.444, "formation_energy_eV_per_atom": -0.855, "structure_is_from": "the Materials Project"}], "energy_above_that_mixture_meV_per_atom": 46}, "structure": {"cell": {"a": 9.627}, "sites": [["Tl", "8c", 0.25, 0.25, 0.25], ["Mn", "4a", 0, 0, 0], ["Cl", "24e", 0.2374, 0, 0]], "relaxed_in": "r²SCAN+U+rVV10 (U = 1.7 eV on Mn)", "before_relaxation": {"source": "a calculated one from the Alexandria database", "space_group": "Fm-3m", "cell": {"a": 9.919}, "sites": [["Tl", "8c", 0.25, 0.25, 0.25], ["Mn", "4a", 0, 0, 0], ["Cl", "24e", 0.2306, 0, 0]]}}, "notes_on_the_results": {"notes": ["Through its 12 Cl, Tl shares faces with 6 Tl and 4 Mn, and corners with 12 Tl. Through its 6 Cl, Mn shares faces with 8 Tl.", "The relaxed crystal is itself among the listed phases, one from Alexandria.", "Occupations of the d shells' natural orbitals, out of 1 for each spin, with U = 1.7 eV on Mn: Mn, majority 1.00 × 3, 0.63 × 2 and minority 0.32 × 2, 0.10 × 3."]}, "run_times": {"relaxation_and_ground_state": ["The learned potential PET-OMat, first guess at the structure, which DFT may not use (9 atoms): 8 s on 4 vCPUs (AMD EPYC).", "Our DFT code, r²SCAN+U+rVV10 single point, 5 runs (9 atoms, spin-polarised): from 10 s (5×5×5 k-mesh, light settings) to 15 s (4×4×4 k-mesh) on 4 vCPUs (Intel Xeon), summing to 62 s.", "Our DFT code, r²SCAN+U+rVV10 single point, 2 runs (18 atoms, spin-polarised, light settings): 3 s (54 k-points) and 4 s (64 k-points) on 16 vCPUs (AMD EPYC).", "Our DFT code, r²SCAN+U+rVV10 relaxation (9 atoms, 4×4×4 k-mesh, spin-polarised, 6 steps): 24 s on 4 vCPUs (Intel Xeon).", "Our DFT code, r²SCAN+U+rVV10 relaxation, 3 runs (spin-polarised, 2 steps): from 8 s (9 atoms, 5×5×5 k-mesh) to 25 s (18 atoms, 108 k-points) on 16 vCPUs (Intel Xeon), summing to 42 s.", "Our DFT code, r²SCAN+U+rVV10 single point with band energies, 3 runs (18 atoms, spin-polarised): from 11 s (36 k-points, bands at 8 k-points) to 23 s (108 k-points, bands at 39 k-points) on 16 vCPUs (Intel Xeon), summing to 48 s.", "Our DFT code, r²SCAN+U+rVV10+SOC single point with band energies (18 atoms, 36 k-points, bands at 8 k-points): 33 s on 16 vCPUs (Intel Xeon).", "Together these used 41 vCPU-minutes."]}}